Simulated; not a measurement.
{"formula": "ZnSn2Se4", "space_group": "C2", "property": "electronic permittivity and Born charges", "method": {"name": "HSE06 perturbation theory, with the ions held, on the structure from r²SCAN+rVV10", "program": "dft", "known_error": "In our tests of HSE06 on 19 crystals without moments, the electronic permittivity was typically 2% from the measured one, and at worst 35% too low."}, "notes": ["The structure's stability wasn't tested in HSE06.", "The values leave out spin–orbit coupling."], "caution": "Some of these results are doubtful; see the notes after them.", "values": {"electronic_permittivity": null, "refractive_index": null, "principal_refractive_indices": null, "birefringence": null, "reflectance_below_the_gap": null, "electronic_polarisability_Å3_per_formula_unit": null, "electronic_permittivity_tensor": null, "born_charges_e": null}, "structure": {"cell": {"a": 8.092, "b": 9.977, "c": 6.256, "beta": 127.75}, "sites": [["Zn", "2a", 0, 0, 0], ["Sn", "2b", 0, 0.2877, 0.5], ["Sn", "2b", 0, 0.749, 0.5], ["Se", "4c", 0.2312, 0.8726, 0.9487], ["Se", "4c", 0.2304, 0.0944, 0.4684]], "relaxed_in": "r²SCAN+rVV10", "starting_structure": "a calculated one from the Alexandria database"}, "ground_state": {"method": "r²SCAN+rVV10", "program": "dft", "energy_above_hull_meV_per_atom": 112, "magnetic_order": "none"}, "notes_on_the_results": {"notes": ["Those differ slightly, which adds to the error of any difference between the runs, and can by itself fail a check.", "The numbers that follow are only as calculated, and are too unsure to count as results. The response to a field didn't converge with the k-points of our usual mesh, and no finer one was run.", "Electronic permittivity ε∞, with the ions held: 7.32 along b, and from 7.36 to 15.58 in the plane of a and c, with a mean of 10.09. Well below the gap and above the vibrations, the mean gives a refractive index of 3.176, and the birefringence is 1.243.", "Born charges in e, as means over directions: Zn +2.04 (principal values +1.79, +2.13 and +2.21), Sn1 +3.68 (principal values +2.46, +3.06 and +5.52), Sn2 +3.28 (principal values +2.53, +3.41 and +3.90), Se1 −2.50 (principal values −4.70, −1.93 and −0.88), Se2 −2.00 (principal values −3.34, −1.77 and −0.88).", "Where the gap without exact exchange is narrow or closed, as it is here, HSE06's electronic permittivity can be far off.", "The remaining notes are on the crystal's structure and ground state.", "In r²SCAN+rVV10, a gap as narrow as this crystal's is often half the real one, or less."]}, "run_times": {"this_property": ["HSE06 single point (7 atoms, 45 k-points): 23 s on 16 vCPUs (Intel Xeon).", "HSE06 DFPT permittivity and Born charges with their ground state (7 atoms, 45 k-points): 17 min on 16 vCPUs (Intel Xeon).", "r²SCAN DFPT permittivity and Born charges with their ground state (7 atoms, 45 k-points): 92 s on 16 vCPUs (Intel Xeon).", "r²SCAN DFPT permittivity and Born charges with their ground state (7 atoms, 5×5×5 k-mesh, 432-point k-mesh for the density and further k-points of its own for the field's response): 5.1 min on 16 vCPUs (Intel Xeon).", "Together these used 6.4 vCPU-hours."]}}